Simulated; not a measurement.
{"formula": "Cs3Sc3ZrS8", "space_group": "R-3m", "property": "Bader charges", "method": {"name": "r²SCAN+rVV10, with Bader's analysis of the density", "program": "our DFT code", "known_error": "In our tests on over 100 crystals, our DFT code's and VASP's mean charges of an element differed by 0.01 e in the median, and by about 0.3 e at most, in perchlorates, where our DFT code's match a calculation with all the electrons."}, "notes": ["A Bader charge is not an oxidation state: in a salt it's usually smaller, and in an alloy it also counts how the atoms share the space.", "Our own script averages the atoms' charges, and gives any maximum of the density on a bond between two like atoms of a non-metal or metalloid to those atoms.", "The remaining notes are on the crystal's structure and ground state.", "The gap in r²SCAN+rVV10 is typically 20 to 30% too narrow, by our tests."], "values": {"mean_charges_e": {"Cs": 0.8, "Sc": 1.89, "Zr": 2.23, "S": -1.29}, "mean_basin_volumes_Å3": {"Cs": 34.1, "Sc": 10.2, "Zr": 12.5, "S": 30.4}}, "structure": {"cell": {"a": 7.566, "c": 24.239}, "sites": [["Cs", "9d", 0.5, 0, 0.5], ["Sc", "9e", 0.5, 0, 0], ["Zr", "3a", 0, 0, 0], ["S", "6c", 0, 0, 0.2759], ["S", "18h", 0.1657, 0.8343, 0.0581]], "relaxed_in": "r²SCAN+rVV10", "starting_structure": "a calculated one from the Alexandria database"}, "ground_state": {"method": "r²SCAN+rVV10", "program": "our DFT code", "energy_above_hull_meV_per_atom": 10, "magnetic_order": "none"}, "notes_on_the_results": {"notes": ["The basins leave out 3% of the cell, where the density is under 0.001 electrons per bohr³."]}, "run_times": {"this_property": ["Our DFT code, r²SCAN+rVV10 single point with Bader charges (15 atoms, 100 k-points): 37 s on 4 vCPUs (AMD EPYC)."]}}